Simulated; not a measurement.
{"formula": "Rb2KNpF6", "space_group": "P2_1/c", "property": "refractive index and optical absorption", "method": {"name": "r²SCAN by independent particles, moved to HSE06's gap, without excitons, local fields, phonons or spin–orbit coupling", "program": "dft", "known_error": "We have no test on magnets, and in our tests on 54 other crystals with direct gaps over 1.2 eV, it missed the refractive index measured below the gap by 3% on average."}, "notes": ["Spin–orbit coupling, which is left out, splits a partly filled f shell, and may change the gap and this spectrum markedly.", "The onsets share the error of HSE06's gap. We have no test on such magnets, and in our tests on four magnetic dioxides of actinides HSE06 missed the measured gap by 0.3 eV on average.", "The remaining notes are on the crystal's structure and ground state.", "A partly filled 5f shell has several states in r²SCAN, and a calculation can end in one that is up to 0.1 eV per atom above the lowest, with another gap and another ranking of the magnetic orders.", "The ground state's moments on neptunium are the spins alone, without the orbital moments that spin–orbit coupling brings. The real moments on neptunium, and their order, may be quite different, or they may vanish.", "r²SCAN puts the filled 5f levels of neptunium too high and the empty ones too low, so the real gap may be much wider than r²SCAN's, as it was by 1.5 to 2 eV in our tests of three dioxides.", "With spin–orbit coupling a gap in r²SCAN is usually too narrow, so it needn't be nearer the real one than the gap without.", "r²SCAN can choose the wrong magnetic order, or give one to a crystal that really has none."], "caution": "Some of these results are doubtful; see the notes after them.", "structure": {"cell": {"a": 6.586, "b": 6.79, "c": 11.29, "beta": 123.7}, "sites": [["Rb", "4e", 0.2213, 0.0513, 0.744], ["K", "2a", 0, 0, 0], ["Np", "2d", 0.5, 0, 0.5], ["F", "4e", 0.1706, 0.1911, 0.448], ["F", "4e", 0.2397, 0.7322, 0.4304], ["F", "4e", 0.3739, 0.0493, 0.266]], "relaxed_in": "r²SCAN", "starting_structure": "a calculated one from the Alexandria database"}, "values": {"refractive_index_at_long_wavelengths": 1.46, "electronic_permittivity": 2.13, "refractive_index_at_589_nm": 1.47, "refractive_index_at_589_nm_by_polarisation": {"at 15° from c": 1.46, "along b": 1.46, "at 49° from a": 1.5}, "birefringence_at_long_wavelengths": 0.026, "birefringence_at_589_nm": 0.033, "abbe_number": null, "onset_of_direct_absorption_at_1_per_μm_eV": 4.56, "onset_above_band_gap_eV": 2.01, "onset_of_direct_absorption_at_10_per_μm_eV": 4.83, "direct_absorption_at_589_nm_per_μm": 0, "efficiency_of_an_ideal_solar_cell_0.5_μm_thick_by_direct_absorption_percent": 1.0}, "ground_state": {"method": "r²SCAN", "program": "dft", "energy_above_hull_meV_per_atom": 46, "magnetic_order": "ferromagnetic", "kind_of_order_is_decided_in_this_method": false}, "notes_on_the_results": {"notes": ["Every transition is moved up by 1.35 eV, which makes the least direct gap 2.55 eV, as in HSE06. That is also its band gap.", "The transition across r²SCAN's least direct gap, at Γ, is weak: its Kane energy 2|p|²/m is 0.01 eV, as a mean over polarisations. That is summed over the 2 transitions within about 0.03 eV of the lowest. No transition at that point up to 3.0 eV higher has a mean Kane energy of 1 eV.", "Direct absorption that is under 1 per μm, but can still matter in a thick piece, begins at the least direct gap of 2.55 eV.", "Some polarisation reaches 1 per μm at 4.42 eV, and at 4.77 eV all of them do, a spread of 0.35 eV. The first polarisation lies at 50° from a and the last at 14° from c, 88° apart.", "Up to 10 eV, the mean ε₂, smoothed by 0.1 eV, has a peak of 0.92 at 4.9 eV.", "The mean index rises by 0.0120 from 656 to 486 nm, for an Abbe number of 39.7, which doesn't count, since the crystal absorbs at or near those wavelengths.", "Sunlight (AM1.5G) offers 5.6 mA/cm² above the band gap of 2.55 eV, of which a film 500 nm thick on a mirror, with no reflection at its front, absorbs 0.5. With only the radiative loss of a perfect absorber with that gap, a film's efficiency would be 1.0%. That is as uncertain as the absorption near the edge.", "The shift exceeds the gap that it corrects, so the strength of the absorption near the edge is uncertain. Where that absorption is strong, the index is uncertain too, even at long wavelengths. In a magnet one shift for all transitions is crude, and those within an ion's own shell, which colour many such crystals, are missing. With Np, spin–orbit coupling could lower the edge by anything from almost nothing to about 1.2 eV, and no value from this spectrum is corrected for that. If p, d or f levels of Np form a band edge, spin–orbit coupling mixes them, which can brighten a weak or forbidden transition, though not one that parity forbids, and can shrink the spread between polarisations. r²SCAN misplaces the f levels of Np, so the transitions from or to them are unreliable.", "The remaining notes are on the crystal's structure and ground state.", "The magnetic order is undecided, since the lowest states are too close to rank with confidence.", "The gap depends on the order: in r²SCAN and on the same k-points, another state, with opposed spins and no net moment, has a gap that is 0.06 eV wider."]}, "run_times": {"this_property": ["HSE06 single point with band energies (20 atoms, 24 k-points, bands at 6 k-points, spin-polarised): 16 min on 16 vCPUs (Intel Xeon).", "PBEsol+U single point, 2 runs (20 atoms, 8 k-points, spin-polarised): 30 to 47 s each on 4 vCPUs (Intel Xeon).", "PBEsol+U search for the lowest filling of the orbitals (20 atoms, 8 k-points, spin-polarised, light settings): 2.9 min on 4 vCPUs (Intel Xeon).", "HSE06 single point with band energies, with its SCF unconverged, 2 runs (20 atoms, 24 k-points, bands at 6 k-points, spin-polarised): 4.3 to 6.3 min each on 16 vCPUs (Intel Xeon).", "r²SCAN single point with independent-particle optics, 2 runs (20 atoms, 96 k-points, spin-polarised): 2.6 min (1 k-point for the optics, 53 empty bands) and 17 min (104 empty bands, k·p interpolation between the k-points) on 16 vCPUs (Intel Xeon).", "Together these used 13 vCPU-hours."]}}